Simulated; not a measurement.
{"formula": "La2RuZn2", "space_group": "C2/m", "property": "Bader charges", "method": {"name": "r²SCAN, with Bader's analysis of the density", "program": "our DFT code", "known_error": "In our tests on over 100 crystals, our DFT code's and VASP's mean charges of an element differed by 0.01 e in the median, and by about 0.3 e at most, in perchlorates, where our DFT code's match a calculation with all the electrons."}, "notes": ["Sites are numbered by element in the order of the structure's list, and are given only where an element's atoms differ by 0.05 e or more.", "A Bader charge is not an oxidation state: in a salt it's usually smaller, and in an alloy it also counts how the atoms share the space.", "Our own script averages the atoms' charges, and gives any maximum of the density on a bond between two like atoms of a non-metal or metalloid to those atoms.", "Electrons between the atoms, as in an electride, count as an atom's unless the density has a maximum there."], "values": {"mean_charges_e": {"La": 1.19, "Ru": -1.24, "Zn": -0.57}, "charges_of_unlike_sites_e": {"La1": 1.25, "La2": 1.13, "Zn1": -0.35, "Zn2": -0.79}, "mean_basin_volumes_Å3": {"La": 25.0, "Ru": 23.4, "Zn": 22.3}}, "structure": {"cell": {"a": 11.207, "b": 3.953, "c": 11.311, "beta": 109.52}, "sites": [["La", "4i", 0.0057, 0, 0.345], ["La", "4i", 0.1968, 0, 0.1323], ["Ru", "4i", 0.3176, 0, 0.6945], ["Zn", "4i", 0.3095, 0, 0.4489], ["Zn", "4i", 0.4763, 0, 0.1065]], "relaxed_in": "r²SCAN", "starting_structure": "a calculated one from the Open Quantum Materials Database"}, "ground_state": {"method": "r²SCAN", "program": "our DFT code", "energy_above_hull_meV_per_atom": 53, "magnetic_order": "none"}, "notes_on_the_results": {"notes": ["The remaining notes are on the crystal's structure and ground state.", "Another structure of this formula, one from Alexandria in space group C2/m too but with its atoms arranged differently, lies 5 meV per atom below the crystal."]}, "run_times": {"this_property": ["Our DFT code, r²SCAN single point with Bader charges (10 atoms, 432 k-points): 19 s on 16 vCPUs (AMD EPYC)."]}}